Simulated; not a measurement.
{"formula": "Sc2TiRh3", "space_group": "Cmmm", "property": "optical response and colour of a metal", "method": {"name": "r²SCAN", "program": "dft", "known_error": "In our tests on 21 metals, its reflectance near 633 nm missed the measured one by 4 percentage points in the median, but by 19 to 28 in copper, TiN and AuAl₂, and in an earlier test by 38 in VN."}, "notes": ["The spectrum is that of independent particles, without local fields or spin–orbit coupling. The free electrons' damping isn't calculated, but taken as 0.1 eV. The transitions between bands are smeared by 0.1 eV, and their lifetimes, which would smooth peaks and dips, are left out.", "A reflectance is a flat surface's at normal incidence, and the colour is that of its mirror reflection in daylight. They and ε are means over polarisations. The film is free-standing and has that mean ε, and the sunlight is AM1.5G. The sphere is far smaller than the wavelength, and a value for a range is a mean over photon energy. The dip is the lowest clear local minimum from 390 to 750 nm, and its place is only rough.", "The lowest plasmon is taken as the first energy at which ε₁ rises through zero with an ε₂ under 2, or under 5 if that zero is sharp. The strongest peak of energy loss can lie far higher. Over 8 eV ε₁ often grazes zero, so the plasmon can be many eV wide, and another zero could have counted. Its energy hasn't been tested against measurement."], "structure": {"cell": {"a": 4.525, "b": 13.527, "c": 3.132}, "sites": [["Sc", "4i", 0, 0.3335, 0], ["Ti", "2a", 0, 0, 0], ["Rh", "2c", 0.5, 0, 0.5], ["Rh", "4j", 0, 0.1577, 0.5]], "relaxed_in": "r²SCAN", "starting_structure": "a calculated one from the Alexandria database"}, "values": {"unscreened_plasma_energy_of_free_electrons_eV": 4.56, "least_unscreened_plasma_energy_over_polarisations_eV": 4.02, "polarisation_of_plasmon_and_onset": "along a", "lowest_plasmon_eV": 10.96, "interband_onset_eV": null, "reflectance_percent": {"450 nm": 39, "550 nm": 43, "633 nm": 49, "650 nm": 51}, "permittivity_at_633_nm": {"ε1": -1.2, "ε2": 13}, "dip_in_reflectance": {"wavelength_nm": 480, "reflectance_percent": 37}, "interband_ε2": {"0.5 eV": 62, "0.75 eV": 31, "1 eV": 28, "1.25 eV": 24, "1.5 eV": 20, "2 eV": 13, "3 eV": 13, "5 eV": 13}, "plasmonic_quality_−ε1/ε2_at_633_nm": 0.09, "colour_CIELAB": {"L*": 71, "a*": 4, "b*": 5, "C*": 6}, "sunlight_absorbed_by_an_opaque_piece_percent": 45, "daylight_through_a_10_nm_film_percent": 35, "width_of_hyperbolic_range_eV": 0.0, "absorption_of_a_small_sphere_in_water_um2_per_um3": {"400 to 700 nm": 15, "700 to 1350 nm": 6.4}, "mean_interband_ε2_from_800_to_2500_nm": 30}, "ground_state": {"method": "r²SCAN", "program": "dft", "energy_above_hull_meV_per_atom": 24, "magnetic_order": "none"}, "notes_on_the_results": {"notes": ["The free electrons' plasma energy is 4.56 eV (5.2 along a, 4.4 along b and 4.0 along c). The plasmon is given for light polarised along a, where the crystal conducts best. That polarisation's ε₁ first rises through zero at 2.07 eV, but with an ε₂ of 11 that is too damped to count as a plasmon. The lowest zero that is sharp, or has little loss, is the plasmon at 10.96 eV.", "Up to 8 eV, the mean ε₂ of the transitions between bands has a local peak of 21 at 4.0 eV. For light polarised along a, the ε₂ of the transitions between bands is already over 1 at 0.3 eV, the lowest energy that is looked at, so no onset is given. A clear window, in which it stays under 1 just above the plasmon, is looked for only where the plasmon lies under 5 eV.", "At 633 nm, by axis, ε is −2.1 + 12i along a, −1.8 + 14i along b and 0.31 + 13i along c. Depending on the polarisation, it reflects 50% along a, 51% along b and 47% along c, a contrast of 4 points.", "Between 0.5 and 5 eV, a small sphere of it in water absorbs with its most prominent peak at 2.36 eV, where its cross-section for each volume is 17 μm² per μm³ and ε is 2.2 + 11i for the polarisation that absorbs most. By 5 eV that cross-section has risen further, to 39. The sphere's plasmon needs ε₁ near −3.5 and a small ε₂.", "From 1.95 eV to 2.09 eV, ε₁ is negative for one polarisation and positive for another. But to count as hyperbolic it has to be larger in size than ε₂ in both, and no such range is 0.05 eV wide. Within that stretch it comes nearest at 2.01 eV, where ε is −1.1 + 12i along a, −1.1 + 13i along b and 1.3 + 13i along c."]}, "run_times": {"this_property": ["r²SCAN single point with independent-particle optics (6 atoms, 640 k-points, 160-point k-mesh for the optics, 105 bands, k·p interpolation between the k-points): 80 s on 4 vCPUs (AMD EPYC)."]}}